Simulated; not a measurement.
{"formula": "EuZnCl4", "space_group": "I4_1/a", "property": "Bader charges", "method": {"name": "r²SCAN+rVV10, with Bader's analysis of the density", "program": "our DFT code", "known_error": "In our tests on over 100 crystals, our DFT code's and VASP's mean charges of an element differed by 0.01 e in the median, and by about 0.3 e at most, in perchlorates, where our DFT code's match a calculation with all the electrons."}, "notes": ["A Bader charge is not an oxidation state: in a salt it's usually smaller, and in an alloy it also counts how the atoms share the space.", "Our own script averages the atoms' charges, and gives any maximum of the density on a bond between two like atoms of a non-metal or metalloid to those atoms.", "The remaining notes are on the crystal's structure and ground state.", "r²SCAN can make the volume of a compound of divalent Eu 5% too small.", "r²SCAN puts europium's filled 4f states too high, so the real gap may be much wider than r²SCAN's.", "r²SCAN+rVV10 can choose the wrong magnetic order, or give one to a crystal that really has none."], "caution": "The crystal's structure or ground state is in some doubt; see the notes after the results.", "structure": {"origin_choice": 2, "cell": {"a": 6.442, "c": 14.126}, "sites": [["Eu", "4a", 0, 0.25, 0.125], ["Zn", "4b", 0, 0.25, 0.625], ["Cl", "16f", 0.1592, 0.0092, 0.2923]], "relaxed_in": "r²SCAN+rVV10", "starting_structure": "a calculated one, made by putting other elements into a structure from the Materials Project or the Crystallography Open Database and relaxing it with the learned potential PET-OMat"}, "values": {"mean_charges_e": {"Eu": 1.61, "Zn": 1.21, "Cl": -0.7}, "mean_basin_volumes_Å3": {"Eu": 19.7, "Zn": 11.7, "Cl": 28.8}}, "ground_state": {"method": "r²SCAN+rVV10", "program": "our DFT code", "energy_above_hull_meV_per_atom": 9, "magnetic_order": "ferromagnetic", "kind_of_order_is_decided_in_this_method": false}, "notes_on_the_results": {"notes": ["The remaining notes are on the crystal's structure and ground state.", "The magnetic order is undecided, since the lowest states are too close to rank with confidence."]}, "run_times": {"this_property": ["Our DFT code, r²SCAN+rVV10 single point with Bader charges (12 atoms, 128 k-points, spin-polarised): 45 s on 16 vCPUs (Intel Xeon)."]}}